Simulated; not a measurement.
{"formula": "MgZnTe2", "space_group": "I-42d", "property": "point defect", "of": {"defect": "Al on Mg's site"}, "method": {"name": "DD-RSH-CAM supercell at one k-point, with the atoms held where r²SCAN+rVV10 left them after a search in PBEsol, and corrected for its size", "program": "VASP 6.6.1, with our DFT code for the band gap and the permittivities, and pydefect 0.10.1 for the correction", "known_error": "Seventeen donors' levels were 0.19 eV from measured ones on average, but the six deeper than 0.1 eV were 0.4 off and the worst 1.7."}, "notes": ["Charges from +1 to −1 were calculated, in a supercell of 48 atoms whose images lie 11.7 Å apart. There, at one mean-value k-point, away from Γ, VASP relaxed eleven defect structures with PBEsol, and then, with r²SCAN+rVV10, the best at each charge that the defect held. A relaxation stops, often at its first step in the second functional, once it is predicted to gain under 4 meV more in the first or 8 meV in the second, and that gain is counted. One that runs out of steps may have up to 50 meV left. The size correction (after Kumagai and Oba) uses a static permittivity of 8.6 to 8.7 by axis.", "VASP then ran DD-RSH-CAM on four of the defect's structures and on the perfect cell, with the atoms held. Those are the states that were stable in r²SCAN or might become so, and the hybrid hasn't tested any other charge. The valence-band top is the perfect cell's highest level, moved by r²SCAN's step from its k-point to the true top, and the gap of 3.4 eV is DD-RSH-CAM's by our DFT code. These values leave out spin–orbit coupling, which narrows the ground state's gap by 0.26 eV. DD-RSH-CAM's share of exact exchange falls from 100% at short range to 16% at long range, which is the inverse of the crystal's electronic permittivity, and is half way between at 0.4 Å.", "Only the nearest neighbours are listed, so longer bonds may be left out.", "The remaining notes are on the crystal's structure and ground state.", "The gap in r²SCAN+rVV10 is typically 20 to 30% too narrow, by our tests.", "With spin–orbit coupling a gap in r²SCAN+rVV10 is usually too narrow, so it needn't be nearer the real one than the gap without."], "values": {"host_band_gap_eV": 3.35, "stable_charges": [1, -1], "transition_levels": [{"charges": "+1/-1", "above_valence_band_eV": 2.76, "below_conduction_band_eV": 0.6}]}, "structure": {"cell": {"a": 6.289, "c": 12.42}, "sites": [["Mg", "4a", 0, 0, 0], ["Zn", "4b", 0, 0, 0.5], ["Te", "8d", 0.2686, 0.25, 0.125]], "relaxed_in": "r²SCAN+rVV10", "starting_structure": "a calculated one from the Alexandria database"}, "ground_state": {"method": "r²SCAN+rVV10", "program": "our DFT code", "energy_above_hull_meV_per_atom": 16, "magnetic_order": "none"}, "notes_on_the_results": {"notes": ["As the Fermi level rises through the gap, the defect's charge goes from +1 to −1. (+1/−1) lies 2.76 eV above the valence-band top and 0.60 eV below the conduction-band bottom. It takes more than one electron at once (negative U), and there the charge 0 lies 0.19 eV higher.", "Counting from the valence-band top, the study from r²SCAN+rVV10's energies, in HSE06's gap of 2.8 eV, has (+1/0) at 2.37 eV; (0/−1) at 2.48 eV. That puts (+1/0) 0.42 eV and (0/−1) 0.31 eV below HSE06's conduction-band bottom. That study's energy at a charge of 0 isn't plain r²SCAN's, whose self-interaction tends to spread a carrier. The trapped electron's energy is taken from its orbital, as calculated in the same structure without that carrier. Not all of that study's levels are settled.", "At a charge of +1, it has 4 Te at 2.66 Å, where Mg had 4 Te at 2.78 Å. At a charge of −1, it has 3 Te at 2.78 to 2.89 Å, 1 Mg at 2.92 Å and 2 Zn at 3.14 Å, where Mg had 4 Te at 2.78 Å (of which 1 Te is now 4.39 Å away), and lies 1.9 Å off the site.", "With self-interaction taken out, the study in r²SCAN traps an electron 0.42 eV from the conduction-band bottom, at a charge of 0. Methods can differ by half an eV or more on such a carrier, even on one structure."]}, "run_times": {"this_property": ["Our DFT code, r²SCAN DFPT permittivity and Born charges with their ground state (8 atoms, 75 k-points, further k-points of its own for the field's response): 21 s on 16 vCPUs (AMD EPYC).", "Our DFT code, RPA@r²SCAN dielectric matrix at one q-point with its ground state (8 atoms, 4 k-points, 1,025 empty bands, 150 eV screening cutoff): 27 s on 16 vCPUs (AMD EPYC).", "Our DFT code, DD-RSH-CAM single point (8 atoms, 75 k-points): 58 s on 16 vCPUs (AMD EPYC).", "Our DFT code, DD-RSH-CAM's screened stand-in single point with band energies (8 atoms, 75 k-points, bands at 3 k-points): 84 s on 16 vCPUs (AMD EPYC).", "Our DFT code, r²SCAN single point, 2 runs (8 atoms): 8 s (36 k-points) and 10 s (147 k-points) on 4 vCPUs (AMD EPYC).", "Our DFT code, r²SCAN single point with band energies, 3 runs (8 atoms): from 8 s (36 k-points, bands at 3 k-points) to 14 s (36 k-points, bands at 39 k-points) on 4 vCPUs (AMD EPYC), summing to 34 s.", "Our DFT code, HSE06 single point with band energies (8 atoms, 75 k-points, bands at 3 k-points): 77 s on 16 vCPUs (AMD EPYC).", "Our DFT code, r²SCAN DFPT Γ-point phonons, permittivity and Born charges with their ground state (8 atoms, 75 k-points, further k-points of its own for the field's response): 46 s on 16 vCPUs (AMD EPYC).", "pydefect, finite-size charge corrections, 16 runs: 2 to 3 s each on 4 vCPUs, summing to 34 s.", "Its runs, timed or not, include those on the perfect crystal, and the semilocal search for the defect's structures."]}}